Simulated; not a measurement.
{"formula": "Ba3CaAm2O9", "space_group": "P-3m1", "property": "orbital make-up of the electronic states", "method": {"name": "r²SCAN, with Löwdin's projections of the states", "program": "our DFT code", "known_error": "In our tests on 61 crystals, our DFT code and VASP agreed within 0.05 eV on a centre and 1 point on a share nine times in ten, but another choice of orbitals often changes a share by 10 to 60% of itself, and typically moves a centre by 0.1 eV, or by 0.3 for an early metal's d and 0.7 for a metal's p."}, "notes": ["Our DFT code projects the states on free atoms' orbitals, made orthogonal by Löwdin's method, and our own script averages over energy, so counts and shares are approximate.", "A shell's centre is the mean energy of the middle 80% of its filled states, over all its element's atoms, and its marks are the means around their 10% and 90% points. Its count includes its share of the bonds, so a formally empty shell has one too.", "What a shell has below the lowest energy that is counted, as in the 2s bands of N, O and F, is left out, so its count can be short.", "Energies are from the valence-band top, and states are counted down to −12 eV, or −17 for Ba 5p. A shell may have gaps between its marks, so its centre is a mean and needn't be a level. Weight in a distant band can pull a mark far out, and the centre too.", "In reality the 5f states of Am are much changed by spin–orbit coupling and by correlation, which are left out, so their figures are only a rough guide.", "The shares of the highest filled and the lowest empty state are means over any states that are degenerate with them. Those within 0.3 eV can differ, since a flatter band nearby can outweigh that state.", "The rest of the states lies in shells that aren't named, such as most elements' outer s, or in no orbital, as between the atoms. Most metals' empty p shells aren't projected on, so their neighbours' counts and shares take in part of that weight.", "The empty d shells of Ba and Ca are projected on for the shares, and not for the counts.", "The d shells of Ba, Ca and Am are wide enough to take in part of the neighbours' states, so their weight in the filled states can be too high.", "These states are calculated without spin–orbit coupling, which would split Ba 5p.", "The remaining notes are on the crystal's structure and ground state.", "Nearly all the compounds of Am from which the hull is built are copies of like elements' compounds, so a missing competing phase is likelier than usual.", "A partly filled 5f shell has several states in r²SCAN, and a calculation can end in one that is up to 0.1 eV per atom above the lowest, with another gap and another ranking of the magnetic orders. In our tests against measurement, r²SCAN bound trivalent americium too weakly, by about 0.8 eV for each Am atom, and tetravalent by 0.4. So it can make americium divalent where it really isn't.", "r²SCAN puts the filled 5f levels of americium too high and the empty ones too low, so the real gap may be much wider than r²SCAN's, as it was by 1.5 to 2 eV in our tests of three dioxides.", "With spin–orbit coupling a gap in r²SCAN is usually too narrow, so it needn't be nearer the real one than the gap without.", "r²SCAN can choose the wrong magnetic order, or give one to a crystal that really has none."], "caution": "The crystal's structure or ground state is in some doubt; see the notes after the results.", "values": {"filled_shells": {"Ba 5p": {"electrons_per_atom": 5.9, "centre_eV": -11.84, "lower_mark_eV": -12.0, "upper_mark_eV": -11.6}, "Am 6d": {"electrons_per_atom": 1.6, "centre_eV": -3.43, "lower_mark_eV": -5.3, "upper_mark_eV": -2.4}, "Am 5f": {"electrons_per_atom": 5.8, "centre_eV": -1.32, "lower_mark_eV": -3.0, "upper_mark_eV": -0.2}, "O 2p": {"electrons_per_atom": 4.9, "centre_eV": -2.39, "lower_mark_eV": -3.8, "upper_mark_eV": -1.0}}, "shares_within_0.3_eV_of_the_valence_band_top_percent": {"Am 5f": 61, "O 2p": 33, "Ba 5d": 3, "Am 6d": 1, "the rest": 2}, "shares_within_0.3_eV_of_the_conduction_band_bottom_percent": {"Am 5f": 63, "O 2p": 29, "Ca 3d": 1, "Am 6d": 1, "Ba 5d": 1, "the rest": 6}, "shares_of_the_highest_filled_state_percent": {"Am 5f": 52, "O 2p": 46, "the rest": 2}, "shares_of_the_lowest_empty_state_percent": {"Am 5f": 68, "O 2p": 25, "Am 6d": 1, "the rest": 6}}, "structure": {"cell": {"a": 6.12, "c": 7.518}, "sites": [["Ba", "1a", 0, 0, 0], ["Ba", "2d", "1/3", "2/3", 0.3481], ["Ca", "1b", 0, 0, 0.5], ["Am", "2d", "1/3", "2/3", 0.8343], ["O", "3e", 0.5, 0, 0], ["O", "6i", 0.1745, 0.8255, 0.6751]], "relaxed_in": "r²SCAN", "starting_structure": "a guess, made by putting other elements into another crystal's structure, with its cell estimated from like compounds, by learned potentials and a fit to DFT's volumes"}, "ground_state": {"method": "r²SCAN", "program": "our DFT code", "energy_above_hull_meV_per_atom": 0, "magnetic_order": "antiferromagnetic"}, "notes_on_the_results": {"notes": ["The highest energy at which Ba 5p holds most of the states is −11.61 eV, and the next band begins 7.35 eV above that.", "The remaining notes are on the crystal's structure and ground state.", "The ground state's moments on americium are the spins alone, without the orbital moments that spin–orbit coupling brings. The real moments on americium, and their order, may be quite different, or they may vanish."]}, "run_times": {"this_property": ["Our DFT code, r²SCAN single point with density of states, 2 runs (15 atoms, 100 k-points, 968-point k-mesh for the density of states, spin-polarised): 2.1 min each on 16 vCPUs (Intel Xeon).", "Of these, the runs added for the analysis of the shells (methods run: r²SCAN) used 34 vCPU-minutes.", "Of these, the runs added for the analysis of the band edges (methods run: r²SCAN) used 34 vCPU-minutes.", "A calculation may also rest on runs that weren't added for it."]}}